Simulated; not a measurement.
{"formula": "RbTl2Ga3F12", "space_group": "R-3m", "property": "relaxed structure and formation energy", "method": {"name": "r²SCAN", "program": "our DFT code", "known_error": "On oxides and halides in our tests, it missed measured formation enthalpies by 0.07 eV per atom and volumes by 1% on average. Its competing phases and elements may have used any of our builds. Put on one zero, their energies agreed within 0.13 meV per atom in nine of ten, but about one magnetic run in fifty ended in another state."}, "notes": ["A learned potential took the relaxation's first steps, and DFT finished it. No distortion of lower symmetry was looked for, except any that an order of spins or orbitals brings, so the crystal may be unstable against one.", "The values with spin–orbit coupling rest on a further run, with no atom moved. All the others leave it out. In our tests on six compounds, our DFT code and VASP differed by 0.01 eV per atom on average in the coupling's effect on the formation energy.", "The hull is built from a list of measured and predicted phases of these elements, in the same method. Most of those were relaxed by a learned potential and then loosely by DFT, which in a few left the potential's cell as it was.", "Without spin–orbit coupling, which lowers free atoms of Tl, Pb, Bi and Po, the cohesive energy is too high.", "A label such as F1 counts that element's sites, in the structure's order.", "The formation energy is relative to bcc Rb, hcp Tl, α-Ga and F₂ molecules.", "Our list of phases has no other structure of this formula, so none was compared.", "Without spin–orbit coupling, the gap in r²SCAN of a halide of Tl or Pb is typically about 10% too narrow.", "With spin–orbit coupling a gap in r²SCAN is usually too narrow, so it needn't be nearer the real one than the gap without."], "structure": {"cell": {"a": 7.349, "c": 18.001}, "sites": [["Rb", "3a", 0, 0, 0], ["Tl", "6c", 0, 0, 0.3718], ["Ga", "9d", 0.5, 0, 0.5], ["F", "18h", 0.1247, 0.8753, 0.1487], ["F", "18h", 0.1377, 0.8623, 0.7337]], "relaxed_in": "r²SCAN", "before_relaxation": {"source": "a calculated one from the Alexandria database", "space_group": "R-3m", "cell": {"a": 7.505, "c": 18.431}, "sites": [["Rb", "3a", 0, 0, 0], ["Tl", "6c", 0, 0, 0.3686], ["Ga", "9d", 0.5, 0, 0.5], ["F", "18h", 0.125, 0.875, 0.1498], ["F", "18h", 0.1402, 0.8598, 0.7344]]}}, "values": {"formation_energy_eV_per_atom": -2.758, "energy_above_hull_meV_per_atom": 7, "cohesive_energy_eV_per_atom": 4.09, "band_gap_eV": 5.63, "gap_is_direct": false, "least_direct_gap_eV": 5.74, "density_g_per_cm3": 5.51, "volume_Å3_per_atom": 15.59, "magnetic_order": "none", "formation_energy_with_spin_orbit_eV_per_atom": -2.736, "band_gap_with_spin_orbit_eV": 5.52, "least_direct_gap_with_spin_orbit_eV": 5.61, "dimensions_of_bonding": 3, "is_polar": false, "nearest_neighbours_Å": {"Ga–F": 1.83, "Tl–F": 2.59, "Rb–F": 2.77}, "neighbours": {"Rb": "12 F (6 at 2.77 and 6 at 3.11 Å)", "Tl": "3 F at 2.59 Å [distorted TlF₃ trigonal pyramid]", "Ga": "6 F (2 at 1.83 and 4 at 1.94 Å) [GaF₆ octahedron]", "F1": "2 Ga at 1.94 Å (143° apart) and 1 Rb at 3.11 Å", "F2": "1 Ga at 1.83 Å, 1 Tl at 2.59 Å and 1 Rb at 2.77 Å"}, "shortest_distances_of_other_pairs_Å": {"Rb–Ga": 3.67, "Ga–Ga": 3.67}, "lowest_mixture_of_other_formulas": [{"formula": "TlGaF4", "space_group": "C2/c", "share_of_atoms": 0.667, "formation_energy_eV_per_atom": -2.636, "structure_is_by_analogy": true}, {"formula": "RbGaF4", "space_group": "Pmmn", "share_of_atoms": 0.333, "formation_energy_eV_per_atom": -3.024, "structure_is_by_analogy": true}], "energy_above_that_mixture_meV_per_atom": 7}, "notes_on_the_results": {"notes": ["Through its 3 F, Tl shares corners with 3 Ga. Through its 6 F, Ga shares corners with 2 Tl and 4 Ga (Ga–F–Ga 143°). That count leaves out Rb.", "No moments survive from a start with parallel spins.", "The band gap is indirect, from a point near k = (0.28, 0.39, 0.56) to the zone-boundary point k = (0, 0, 1.5). The least direct gap lies at the zone-boundary point k = (0, 0, 1.5). Here k is in the reciprocal axes of the conventional cell."]}, "run_times": {"relaxation_and_ground_state": ["The learned potential PET-MAD, first guess at the structure, which DFT may not use (18 atoms): 10 s on 4 vCPUs (Intel Xeon).", "Our DFT code, r²SCAN single point, 2 runs (18 atoms, 3×3×3 k-mesh): 4 s and 9 s (spin-polarised) on 4 vCPUs.", "Our DFT code, r²SCAN relaxation (18 atoms, 3×3×3 k-mesh, 6 steps): 10 s on 4 vCPUs (AMD EPYC).", "Our DFT code, r²SCAN relaxation (18 atoms, 5×5×5 k-mesh, 2 steps): 6 s on 16 vCPUs (Intel Xeon).", "Our DFT code, r²SCAN single point with band energies, 2 runs (18 atoms, 3×3×3 k-mesh): 6 s (bands at 11 k-points) and 10 s (bands at 34 k-points) on 4 vCPUs (AMD EPYC).", "Our DFT code, r²SCAN+SOC single point with band energies, 2 runs (18 atoms, 3×3×3 k-mesh): 11 s (with a search for the band edges over many further k-points) and 13 s (bands at 8 k-points) on 16 vCPUs (Intel Xeon).", "Together these used 11 vCPU-minutes."]}}